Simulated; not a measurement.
{"formula": "BaCa2In6O12", "space_group": "P-6", "property": "Raman spectrum", "method": {"name": "harmonic modes at Γ, from force constants, Born charges and Raman tensors by perturbation theory in r²SCAN, with Placzek's formula for a powder's areas at 532 nm and 300 K, off resonance", "program": "The DFT code, with our own scripts for the modes, their symmetries and their areas", "known_error": "In our tests on 40 insulators, half of 110 measured Raman lines were met within 1.4%, and nine in ten within 7%; the line of largest area was the one that is measured strongest in 8 of 10 crystals (whose spectra we took from memory), and no efficiency was set against a measured one."}, "notes": ["Strongest means of largest area. Widths aren't calculated, and a narrow line may stand taller.", "Only a few kinds of bond are examined in naming a mode's motion, so it may also stretch others.", "Stability away from Γ wasn't calculated.", "The remaining notes are on the crystal's structure and ground state.", "The gap in r²SCAN is typically 20 to 30% too narrow, by our tests."], "caution": "Some of these results are doubtful; see the notes after them.", "values": {"lines_allowed_by_symmetry": 32, "strongest_line_cm-1": 531, "strongest_line_percent_of_area": 21, "strongest_line_efficiency_1e-9_per_cm_per_sr": 44, "total_efficiency_1e-9_per_cm_per_sr": 210, "lines": [{"frequency_cm-1": 81, "symmetry": "E′", "area_percent_of_strongest": 4, "kinetic_energy_and_motion": "In 44%, Ba 35%"}, {"frequency_cm-1": 91, "symmetry": "E″", "area_percent_of_strongest": 6, "kinetic_energy_and_motion": "In 90%"}, {"frequency_cm-1": 99, "symmetry": "E″", "area_percent_of_strongest": 19, "kinetic_energy_and_motion": "In 90%"}, {"frequency_cm-1": 105, "symmetry": "A′", "area_percent_of_strongest": 12, "kinetic_energy_and_motion": "In 89%"}, {"frequency_cm-1": 109, "symmetry": "A′", "area_percent_of_strongest": 10, "kinetic_energy_and_motion": "In 93%"}, {"frequency_cm-1": 126, "symmetry": "E′", "area_percent_of_strongest": 5, "kinetic_energy_and_motion": "In 65%, Ca 19%"}, {"frequency_cm-1": 135, "symmetry": "E′", "area_percent_of_strongest": 11, "kinetic_energy_and_motion": "Ba 38%, In 28%, O 25%"}, {"frequency_cm-1": 186, "symmetry": "E′", "area_percent_of_strongest": 65, "kinetic_energy_and_motion": "O 47%, In 36%"}, {"frequency_cm-1": 191, "symmetry": "A′", "area_percent_of_strongest": 2, "kinetic_energy_and_motion": "In 90%"}, {"frequency_cm-1": 203, "symmetry": "A′", "area_percent_of_strongest": 18, "kinetic_energy_and_motion": "In 66%, O 34%"}, {"frequency_cm-1": 220, "symmetry": "E′", "area_percent_of_strongest": 21, "kinetic_energy_and_motion": "In 57%, Ca 26%, O 17%"}, {"frequency_cm-1": 228, "symmetry": "A′", "area_percent_of_strongest": 15, "kinetic_energy_and_motion": "O 81%, In 19%"}, {"frequency_cm-1": 251, "symmetry": "E′", "area_percent_of_strongest": "<1", "kinetic_energy_and_motion": "Ca 55%, In 28%, O 16%"}, {"frequency_cm-1": 277, "symmetry": "E′", "area_percent_of_strongest": 17, "kinetic_energy_and_motion": "O 44%, In 30%, Ca 25%"}, {"frequency_cm-1": 282, "symmetry": "E′", "area_percent_of_strongest": 5, "kinetic_energy_and_motion": "O 53%, In 25%, Ca 21%"}, {"frequency_cm-1": 284, "symmetry": "E″", "area_percent_of_strongest": 2, "kinetic_energy_and_motion": "O 97%; stretches In–O"}, {"frequency_cm-1": 340, "symmetry": "E″", "area_percent_of_strongest": 18, "kinetic_energy_and_motion": "O 97%; stretches In–O"}, {"frequency_cm-1": 350, "symmetry": "E′", "area_percent_of_strongest": "<1", "kinetic_energy_and_motion": "O 88%; stretches In–O"}, {"frequency_cm-1": 360, "symmetry": "A′", "area_percent_of_strongest": 20, "kinetic_energy_and_motion": "O 98%; stretches In–O"}, {"frequency_cm-1": 373, "symmetry": "E″", "area_percent_of_strongest": 18, "kinetic_energy_and_motion": "O 94%; stretches In–O"}, {"frequency_cm-1": 382, "symmetry": "A′", "area_percent_of_strongest": 21, "kinetic_energy_and_motion": "O 87%"}, {"frequency_cm-1": 383, "symmetry": "E′", "area_percent_of_strongest": 12, "kinetic_energy_and_motion": "O 91%; stretches In–O"}, {"frequency_cm-1": 396, "symmetry": "A′", "area_percent_of_strongest": 9, "kinetic_energy_and_motion": "O 92%; stretches In–O"}, {"frequency_cm-1": 432, "symmetry": "E″", "area_percent_of_strongest": 1, "kinetic_energy_and_motion": "O 92%; stretches In–O"}, {"frequency_cm-1": 446, "symmetry": "E′", "area_percent_of_strongest": "<1", "kinetic_energy_and_motion": "O 95%; stretches In–O"}, {"frequency_cm-1": 465, "symmetry": "A′", "area_percent_of_strongest": 18, "kinetic_energy_and_motion": "O 91%; stretches In–O"}, {"frequency_cm-1": 492, "symmetry": "E′", "area_percent_of_strongest": "<1", "kinetic_energy_and_motion": "O 97%; stretches In–O"}, {"frequency_cm-1": 518, "symmetry": "A′", "area_percent_of_strongest": 28, "kinetic_energy_and_motion": "O 92%; stretches In–O"}, {"frequency_cm-1": 531, "symmetry": "A′", "area_percent_of_strongest": 100, "kinetic_energy_and_motion": "O 98%; stretches In–O"}, {"frequency_cm-1": 550, "symmetry": "E′", "area_percent_of_strongest": "<1", "kinetic_energy_and_motion": "O 94%; stretches In–O"}, {"frequency_cm-1": 595, "symmetry": "A′", "area_percent_of_strongest": 5, "kinetic_energy_and_motion": "O 99%; stretches In–O"}, {"frequency_cm-1": 612, "symmetry": "E′", "area_percent_of_strongest": "<1", "kinetic_energy_and_motion": "O 94%; stretches In–O"}], "optical_modes_by_where_symmetry_allows_them": {"Raman": "12A′ + 6E″", "infrared": "8A″", "Raman and infrared": "14E′"}, "mean_electronic_permittivity": 4.23}, "structure": {"cell": {"a": 9.907, "c": 3.249}, "sites": [["Ba", "1a", 0, 0, 0], ["Ca", "1c", "1/3", "2/3", 0], ["Ca", "1f", "2/3", "1/3", 0.5], ["In", "3j", 0.005, 0.353, 0], ["In", "3k", 0.3525, 0.3483, 0.5], ["O", "3j", 0.1126, 0.8019, 0], ["O", "3j", 0.5316, 0.3975, 0], ["O", "3k", 0.1304, 0.5285, 0.5], ["O", "3k", 0.2859, 0.1017, 0.5]], "relaxed_in": "r²SCAN", "starting_structure": "a calculated one from the Alexandria database"}, "ground_state": {"method": "r²SCAN", "program": "dft", "energy_above_hull_meV_per_atom": 0, "magnetic_order": "none"}, "notes_on_the_results": {"notes": ["In the vibration at 531 cm⁻¹, with the largest move of an atom taken as 0.1 Å, the first-order changes of length include −0.03 to +0.07 Å for In–O (2.13 to 2.27 Å long, and changing most at 2.19) and −0.07 to −0.04 Å for Ca–O (2.38 to 2.41 Å long, and changing most at 2.38).", "For the three strongest lines, the sites with at least 15% of the kinetic energy are: O2 (71%) and O3 (21%) in the A′ line at 531 cm⁻¹; O1 (27%), In2 (22%) and O4 (17%) in the E′ line at 186 cm⁻¹; O3 (67%) and O2 (20%) in the A′ line at 518 cm⁻¹. An element's sites are numbered in the structure's order.", "With a least direct gap of only 2.76 eV in r²SCAN, the Raman strengths are rough, and in our test a gap of 1.2 eV gave ZnO the wrong strongest line. They grow fast as a gap narrows, so any error in the gap shows in them, and a laser of 2.33 eV that is near the real gap, or above it, gives other strengths, by resonance.", "Polar modes are given at their transverse frequencies, with only the Raman area that is scattered within about 15 cm⁻¹ of those. Their longitudinal and oblique waves scatter at other frequencies, up to 618 cm⁻¹, and are left out of the lines, the total and the shares."]}, "run_times": {"this_property": ["r²SCAN DFPT Γ-point phonons, permittivity and Born charges with their ground state (21 atoms, 81 k-points, further k-points of its own for the field's response): 3.1 min on 16 vCPUs (Intel Xeon).", "r²SCAN DFPT Raman tensors and χ⁽²⁾ with their ground state (21 atoms, 63 k-points, 81-point k-mesh for the density and further k-points of its own for the field's response): 4.7 min on 16 vCPUs (Intel Xeon).", "Together these used 2.1 vCPU-hours."]}}